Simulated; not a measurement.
{"fragment": "AlHF2", "formula": "AlHF2", "face": "Al₃Ta(110)", "about": "Part of a network of reactions for the thermal atomic layer deposition of Al3Ta on itself. The slab was cut from the crystal at rev-vdW-DF2's lattice (a = 3.846, c = 8.550 Å), and is 8.1 Å thick, with its lowest 57% of atoms held and Al outermost. In rev-vdW-DF2 it had the lowest surface energy of 23 endings of 9 low-index faces that aren't polar, each in its smallest cell, at chemical potentials midway between those of the film's equilibria with its two neighbouring solids. In rev-vdW-DF2's tests of this slab with Cl, CO and an adatom, a finer k-mesh than the energies' moved an energy of adsorption by up to 0.01 eV (0.7%), a wider cell (where the site was the same) by 0.01 eV (0.6%), and more held layers by 0.04 eV (2.3%), where the percentages are of those energies' mean size.", "method": "Plane-wave PAW DFT. rev-vdW-DF2 made the structures and vibrations, from starts that learned potentials proposed, and r²SCAN+rVV10, optB88-vdW and RPBE are single points on those structures. optB88-vdW is close kin to rev-vdW-DF2, so their agreement shows little, and RPBE has no dispersion, so it binds large fragments too weakly. A star marks what is adsorbed. Each fragment is alone in its cell on a clean face, where a film that grows is crowded and rough. Energies are electronic, with no zero-point energy unless they say so. The slab is Al66Ta18, with its lowest 48 atoms held, in a cell of 1.40 nm² by 25 Å, with a dipole correction. Its k-mesh is 2×2 shifted for structures and 3×3 for energies, which are extrapolated from a Gaussian smearing of 0.2 eV. Each energy had a search for lower electronic states. rev-vdW-DF2's also tested for a magnet, and the other methods have spin only where it found one. Free molecules and solids were relaxed in rev-vdW-DF2 too, in cells and meshes of their own, and each method has one cutoff for them and the slab. Atoms count as bonded within 1.22 times the sum of their covalent radii plus 0.1 Å, and hollows of different stacking aren't told apart. Wavenumbers are with the slab held still, so by the reduced mass the stretch of a bond to one of its atoms is too low, by up to about half where that atom is much the lighter.", "search": "The learned potential PET-MAD relaxed 112 starts, which were made by docking it at random sites. It then tried 64 changes to the lowest. Another learned potential relaxed 144 more starts. DFT relaxed 3 of the proposed structures.", "known_errors": ["Against 9 binding energies of H, O and small molecules on Ru, Rh and Ir, derived from measurements, the mean absolute error was 0.33 eV (29% of the mean size) in rev-vdW-DF2, 0.49 (43%) in r²SCAN+rVV10, 0.33 (29%) in optB88-vdW and 0.29 (25%) in RPBE. In rev-vdW-DF2, all of them were too strong. RPBE's error is mostly that of NH₃ and two alkanes, which it binds too weakly or not at all. In rev-vdW-DF2, 7 differences between them of over 0.2 eV (0.61 on average) were 25% off, and 100% had the right sign. So rev-vdW-DF2 missed our pass mark (0.2 eV and 25%, with differences under 50% off and 85% right in sign). Trends between faces are barely tested. No measured case had a halogen, a precursor or a large ligand, or was on Mo or a compound.", "In all 26 whole reactions that were checked against tabulated enthalpies (of metal halides, carbonyls and RuO₄), all four methods put the way from the gaseous precursor to the film too far uphill, by a mean 1.6 to 1.9 eV a molecule (47% to 57% of the mean size). Their spread doesn't show this error, and how it's shared among the steps is unknown.", "A random 75 early fragments were searched again, about three times as hard and from another seed. In rev-vdW-DF2 that found a state over 0.1 eV lower (3% of a mean formation energy) in 6 of them, by at most 0.8 eV. The larger ones among them had had about 50 to 65 starts on PET-MAD, where later ones have 112."], "first_starts_that_became_something_else_on_PET-MAD": {"AlF2* + H*": 6, "AlHF* + F*": 1}, "adsorption_energy_eV": {"reaction": "AlHF2(g) → AlHF2*", "rev-vdW-DF2": -2.09, "r²SCAN+rVV10": -2.39, "optB88-vdW": -2.1, "RPBE": -1.55, "range": "0.84 eV, 41% of their mean size (0.30 eV without RPBE)", "signs": "agree"}, "formation_energy_eV": {"reaction": "Al(solid) + 2 HF(g) → AlHF2* + 0.5 H2(g)", "rev-vdW-DF2": -4.3, "r²SCAN+rVV10": -4.56, "optB88-vdW": -4.59, "RPBE": -3.63, "range": "0.96 eV, 22% of their mean size (0.29 eV without RPBE)", "signs": "agree"}, "desorption": {"about": "Whole, by detailed balance with an ideal gas, assuming that every collision sticks with no barrier, on 15 sites a nm². It may react sooner. The adsorbate's atoms vibrate harmonically on a rigid slab, with imaginary modes and those under 50 cm⁻¹ raised to that, which understates the entropy of what is loosely bound.", "°C": [200, 300, 400], "rev-vdW-DF2_zero_point_change_on_adsorbing_eV": 0.02, "free_energy_of_adsorption_at_10_Pa_eV": {"rev-vdW-DF2": [-0.78, -0.51, -0.25], "r²SCAN+rVV10": [-1.08, -0.82, -0.55], "optB88-vdW": [-0.78, -0.52, -0.26], "RPBE": [-0.23, 0.03, 0.29]}, "log10_rate_constant_per_s": {"rev-vdW-DF2": [-4.3, -0.6, 2.0], "r²SCAN+rVV10": [-7.5, -3.2, -0.2], "optB88-vdW": [-4.3, -0.6, 2.0], "RPBE": [1.5, 4.2, 6.1], "range": [9.0, 7.4, 6.3], "range_without_RPBE": [3.2, 2.6, 2.2]}}, "in_rev-vdW-DF2": {"bonded": "Al to 4 Al and 1 Ta; F to 1 Al (×2)", "bonds_to_the_slab_Å": {"Al1–Ta(s)": [2.79], "Al1–Al(s)": [2.85, 2.86, 3.08, 3.08], "F2–Al(s)": [1.9], "F3–Al(s)": [1.9]}, "own_bonds_Å": {"Al1–F2": 1.86, "Al1–F3": 1.86, "Al1–H4": 1.59}, "bader_charge_e": -0.84, "bader_charges_e": {"Al1": 1.81, "F2": -0.96, "F3": -0.96, "H4": -0.72}, "work_function_eV": {"clean": 4.01, "with_it": 4.34}, "d_band_centre_of_the_bonded_atoms_when_clean_eV": 0.47, "largest_move_of_a_slab_atom_Å": 0.12, "wavenumbers_cm-1": "111 117 158 194 228 290 310 445 466 566 603 1849", "poses_and_their_eV_above_it_on_the_structures_mesh": [["Al to 4 Al and 1 Ta; F to 1 Al (×2)", 0.0], ["Al to 3 Al and 1 Ta; F to 1 Al; H to 1 Al", 0.1], ["Al to 2 Al and 1 Ta; F to 1 Al; H to 1 Al", 0.1]], "structure_Å": "Al1 0.00 0.00 1.53; F2 1.13 -1.43 1.87; F3 1.13 1.43 1.87; H4 -1.06 0.00 2.72; Ta(s) -0.17 0.00 -1.25; Al(s) -1.55 2.14 -0.06; Al(s) 1.25 -2.14 0.11; Al(s) 1.26 2.14 0.11; Al(s) -1.55 -2.14 -0.06"}, "run_times": ["a search for a fragment's poses with the learned potential PET-MAD (88 atoms): 311 s on 16 vCPUs (AMD EPYC).", "relaxations with a learned potential, and not DFT (88 atoms): 21 s on one shared H100.", "rev-vdW-DF2 relaxation of a slab, 4 runs (84 to 88 atoms): 35 to 406 s each on 16 vCPUs (AMD EPYC, Intel Xeon).", "rev-vdW-DF2 single point on a slab, with a search for lower electronic states, 4 runs (84 to 88 atoms): 18 to 240 s each on 16 vCPUs (AMD EPYC, Intel Xeon).", "r²SCAN+rVV10 single point on a slab, with a search for lower electronic states, 2 runs (84 to 88 atoms): 126 to 286 s each on 16 vCPUs (AMD EPYC).", "optB88-vdW single point on a slab, with a search for lower electronic states, 2 runs (84 to 88 atoms): 29 to 103 s each on 16 vCPUs (AMD EPYC, Intel Xeon).", "RPBE single point on a slab, with a search for lower electronic states, 2 runs (84 to 88 atoms): 28 to 31 s each on 16 vCPUs (AMD EPYC).", "rev-vdW-DF2 force constants of an adsorbate by finite differences in the DFT code (88 atoms): 324 s on 16 vCPUs (AMD EPYC)."]}